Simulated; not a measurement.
{"formula": "LiFe3O4", "space_group": "P-1", "property": "orbital make-up of the electronic states", "method": {"name": "r²SCAN+U (U = 2.5 eV on Fe), with Löwdin's projections of the states", "program": "our DFT code", "known_error": "In our tests on eleven compounds of Cr to Ni, VASP's U, which acts on other orbitals than our DFT code's, gave the d states 1 to 9 points more of the valence edge, in one made the lowest empty state another band's, and moved the d states' centre up by up to 0.4 eV and the anion's p down by up to 0.6 in the five where those were compared, while another choice of orbitals often changes a share by 10 to 60% of itself."}, "notes": ["Our DFT code projects the states on free atoms' orbitals, made orthogonal by Löwdin's method, and our own script averages over energy, so counts and shares are approximate.", "A shell's centre is the mean energy of the middle 80% of its filled states, over all its element's atoms, and its marks are the means around their 10% and 90% points. Its count includes its share of the bonds, so a formally empty shell has one too.", "What a shell has below the lowest energy that is counted, as in the 2s bands of N, O and F, is left out, so its count can be short.", "Energies are from the valence-band top, and states are counted down to −12 eV. A shell may have gaps between its marks, so its centre is a mean and needn't be a level. Weight in a distant band can pull a mark far out, and the centre too.", "The U lowers the filled states of the shell that it acts on and raises the empty ones, so these figures depend on its size.", "The shares of the highest filled and the lowest empty state are means over any states that are degenerate with them. Those within 0.3 eV can differ, since a flatter band nearby can outweigh that state.", "The rest of the states lies in shells that aren't named, such as most elements' outer s, or in no orbital, as between the atoms. Most metals' empty p shells aren't projected on, so their neighbours' counts and shares take in part of that weight.", "The remaining notes are on the crystal's structure and ground state.", "In our tests on oxides, the gap in r²SCAN with a U missed measured ones by 0.5 eV on average, and was about as often too wide as too narrow.", "r²SCAN+U can choose the wrong magnetic order, or give one to a crystal that really has none.", "With a U, an order of the d orbitals can distort a crystal far more than it really does."], "caution": "The crystal's structure or ground state is in some doubt; see the notes after the results.", "values": {"filled_shells": {"Fe 3d": {"electrons_per_atom": 6.0, "centre_eV": -4.84, "lower_mark_eV": -8.0, "upper_mark_eV": -1.1}, "O 2p": {"electrons_per_atom": 5.3, "centre_eV": -4.35, "lower_mark_eV": -6.9, "upper_mark_eV": -1.9}}, "shares_within_0.3_eV_of_the_valence_band_top_percent": {"Fe 3d": 87, "O 2p": 12, "the rest": 1}, "shares_within_0.3_eV_of_the_conduction_band_bottom_percent": {"Fe 3d": 92, "O 2p": 7, "the rest": 1}, "shares_of_the_highest_filled_state_percent": {"Fe 3d": 85, "O 2p": 14, "the rest": 1}, "shares_of_the_lowest_empty_state_percent": {"Fe 3d": 90, "O 2p": 8, "the rest": 2}}, "structure": {"cell": {"a": 3.033, "b": 5.122, "c": 5.125, "alpha": 107.19, "beta": 90.17, "gamma": 90.27}, "sites": [["Li", "1a", 0, 0, 0], ["Fe", "1e", 0.5, 0.5, 0], ["Fe", "1f", 0.5, 0, 0.5], ["Fe", "1g", 0, 0.5, 0.5], ["O", "2i", 0.0001, 0.262, 0.7768], ["O", "2i", 0.48, 0.7437, 0.7419]], "relaxed_in": "r²SCAN+U (U = 2.5 eV on Fe)", "starting_structure": "a calculated one from the Materials Project"}, "ground_state": {"method": "r²SCAN+U", "program": "our DFT code", "energy_above_hull_meV_per_atom": 27, "magnetic_order": "antiferromagnetic"}, "notes_on_the_results": {"notes": ["The remaining notes are on the crystal's structure and ground state.", "The crystal's relaxation began in space group P2/m with 8 atoms in the primitive cell, and didn't keep that symmetry.", "The lowest calculated mixture of competing phases rests on the fitted energy of Fe, with which that metal's compounds are usually off by 0.1 eV for each of its atoms, and seldom by over 0.3. Alloys and other metal-rich compounds of Fe are left out in r²SCAN+U, and one of them might lower the mixture.", "In rougher runs, whose k-points may differ, another magnetic order lies only 1.5 meV per Fe above the one that is given, and has a gap in r²SCAN+U that is about 0.4 eV narrower.", "The electrons with a U may settle in several states, and this is the lowest that a search found in this cell."]}, "run_times": {"this_property": ["Our DFT code, r²SCAN+U single point with density of states (16 atoms, 252 k-points, 1,872-point k-mesh for the density of states, spin-polarised): 6.9 min on 16 vCPUs (AMD EPYC)."]}}